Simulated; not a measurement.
{"formula": "Ba2Ru2Ge2N", "space_group": "C2/m", "property": "Bader charges", "method": {"name": "r²SCAN, with Bader's analysis of the density", "program": "our DFT code", "known_error": "In our tests on over 100 crystals, our DFT code's and VASP's mean charges of an element differed by 0.01 e in the median, and by about 0.3 e at most, in perchlorates, where our DFT code's match a calculation with all the electrons."}, "notes": ["A Bader charge is not an oxidation state: in a salt it's usually smaller, and in an alloy it also counts how the atoms share the space.", "Our own script averages the atoms' charges, and gives any maximum of the density on a bond between two like atoms of a non-metal or metalloid to those atoms.", "Electrons between the atoms, as in an electride, count as an atom's unless the density has a maximum there."], "values": {"mean_charges_e": {"Ba": 1.27, "Ru": -0.18, "Ge": -0.5, "N": -1.17}, "mean_basin_volumes_Å3": {"Ba": 26.7, "Ru": 20.6, "Ge": 24.9, "N": 13.2}}, "structure": {"cell": {"a": 11.817, "b": 4.158, "c": 7.739, "beta": 123.96}, "sites": [["Ba", "4i", 0.4425, 0, 0.6876], ["Ru", "4i", 0.1763, 0, 0.0614], ["Ge", "4i", 0.1992, 0, 0.7652], ["N", "2a", 0, 0, 0]], "relaxed_in": "r²SCAN", "starting_structure": "a calculated one from the Alexandria database"}, "ground_state": {"method": "r²SCAN", "program": "our DFT code", "energy_above_hull_meV_per_atom": 0, "magnetic_order": "none"}, "run_times": {"this_property": ["Our DFT code, r²SCAN single point with Bader charges (7 atoms, 640 k-points): 12 s on 16 vCPUs (AMD EPYC)."]}}